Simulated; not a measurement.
{"film": "amorphous Ga₂O₃", "defect": "one added H", "method": "Plane-wave PAW DFT in VASP 6.6.1, with the potentials In_d, Ga_d_GW, Zn, O and H, at 450 eV, in a periodic amorphous cell of about 72 metal atoms, made self-consistent at the one k-point (¼, ¼, ¼). Each run begins with a rough one in PBEsol, which in a charged cell gives a BRMIX warning, as it starts from neutral atoms. Every run is a single point at a structure that r²SCAN relaxed in our DFT code, in a cell that a learned potential had quenched. A defect's structure is a minimum from a search about one site. It needn't be the lowest there, nor its charge the stable one. The cell has one defect for about 100 O, and a uniform background cancels any charge. Its O are matched to the perfect film's by the least movement, which also names any vacant site, and a distance from the defect is from the nearest of that site and its H. r²SCAN and LAK are meta-GGAs, and HSE06 is a screened hybrid. A quadrupole coupling, as NMR sees it, is C_Q = eQV_zz/h, where V_zz is the largest principal value in size of the electric field gradient at the nucleus, with the atoms at rest and no spin. η is that tensor's asymmetry, from 0 to 1, and near 1 the sign of C_Q means little. Q is 2.85783 for ²H, −25.58 for ¹⁷O, 772 for ¹¹⁵In, 107 for ⁷¹Ga and 122 for ⁶⁷Zn, in mb (Pyykkö, Mol. Phys. 116, 1328, 2018), the last good to 8%. The cores are frozen, so their polarisation is left out. The atoms described are any H, any hydroxyl's O, the nearest metal to any H on metal and, where electrons are trapped, the nearby metal or pair of metals whose spheres gain most s electrons in r²SCAN. Beside an H, those must also match the metals that hold the electrons in our DFT code. If that leaves no O or no metal, the most changed one is added, which is that within 4 Å whose 1s level the defect moves most, up or down. In, Ga and Zn count as bonded to O within 2.65, 2.35 and 2.5 Å, and to H within 2.45, 2.2 and 2.25, and H to O within 1.3.", "film's_making": "The film is modelled by 8 cubic, periodic and stoichiometric cells of 180 atoms, with no surface and no hydrogen of their own. A learned potential cooled each from a melt, at 10 K/ps from 1,900 to 700 K, at no pressure. r²SCAN relaxed the cells to zero pressure, though a cube keeps a shear stress of about 1 GPa, and aged them: it put a vacancy (neutral, and +2) or a proton at each O, or a hydride beside each metal atom, relaxed, undid that and relaxed again, and kept any form that was over 0.04 eV lower with no O–O or metal–metal bond. A wider search can still find lower ones. A sputtered or ALD film isn't made so, and its structure may differ.", "known_errors": "Against PySCF's r²SCAN with all electrons in 11 small molecules, the gradients at In, Ga and Zn were on average 10 to 12% too small with the usual potentials, and 2 to 4% with semicore ones, which free the next s and p shells. With either they were about 4% too small at O, and 3% too large at H. In four cells of amorphous InGaZnO₄, semicore potentials raised In's by 10%, Ga's by 9% and Zn's by 4%. No value here is corrected for that. In five defects' cells with the usual potentials, a cutoff of 600 eV or four k-points moved an element's in r²SCAN by under 1% on average. No larger cell was tried, and no second code has repeated a film.", "lab_check": "Against seven measured couplings of Zn, Ga and O in crystalline oxides and hydroxides, r²SCAN's median miss was 20%, which misses our bar of 15%, LAK's 20% and HSE06's 18%. r²SCAN's were 20 to 26% too small at three Ga, 43% at the one Zn, and up to 17% too large at three O. With semicore potentials, which we tried afterwards, its median miss was 18%. We found none at In or H, or in a film.", "series": "Quadrupole couplings: added H atoms in amorphous Ga₂O₃", "cell": {"name": "cell 7, site 179", "atoms_with_no_defect": "Ga72 O108", "side_Å": 12.8, "film's_density_g/cm³": 5.26}, "charge": "−1", "hydrogen_is": "a hydroxyl", "atoms_within_4_Å_of_the_defect_or_described_below,_by_their_numbers_in_this_cell,_xyz_in_Å": "H 180: 0.00 0.00 0.00; O 72: -0.84 -0.16 -0.49; O 117: 1.46 -0.05 0.73; Ga 39: -1.16 -2.07 -0.20; Ga 0: -2.53 0.42 0.39; Ga 40: 2.46 0.67 -0.68; Ga 59: 0.59 0.82 2.47; Ga 14: 2.02 -1.84 0.51; O 112: 0.38 -2.71 0.71; O 85: 1.73 -0.03 -2.25; O 95: -0.65 -0.68 2.68; O 179: -1.87 1.80 1.49; O 133: -2.59 -1.43 0.83; O 77: -0.33 -2.28 -2.04; Ga 54: -1.18 2.24 -1.98; O 90: 0.75 2.57 1.80; O 110: -0.21 3.15 -0.67; O 114: -2.73 1.45 -1.26; Ga 15: 0.66 1.22 -3.17; Ga 17: 1.42 -1.85 -2.64; Ga 48: -0.83 3.29 1.08; O 142: 2.68 2.49 -0.43; O 147: 2.40 -2.55 -1.20; Ga 11: -1.54 -1.53 -3.25; O 150: -3.08 -1.26 -2.16; O 139: 3.93 -0.38 -0.41; O 101: 1.68 -0.22 3.59", "about_this_form": ["Its H is bonded as at charge +1, and metals nearby trap the two further electrons. Except in Ga-rich films with no In, such forms nearly always lie over their site's form at +1 in HSE06, even with the Fermi level at the conduction edge.", "The film doesn't go back once this defect is undone, so its changes include a lasting rearrangement."], "nuclei": [{"nucleus": "²H of atom 180", "is": "a hydroxyl's H", "neighbours_(and_how_many_O_each_metal_has)": "nearest O at 0.988 and 1.63 Å; its O has Ga at 1.96 Å (5 O), Ga at 1.99 Å (5 O)", "C_Q_MHz": {"r²SCAN": 0.217, "LAK": 0.215, "HSE06": 0.218}, "η": {"r²SCAN": 0.04, "LAK": 0.04, "HSE06": 0.04}}, {"nucleus": "¹⁷O of atom 72", "is": "a hydroxyl's O", "neighbours_(and_how_many_O_each_metal_has)": "Ga at 1.96 Å (5 O), Ga at 1.99 Å (5 O); H at 0.988 Å", "from_the_defect_Å": 0.99, "in_the_perfect_film": "Ga at 1.80 Å (4 O), Ga at 1.85 Å (5 O), Ga at 2.06 Å (6 O)", "moved_from_there_Å": 2.44, "in_the_perfect_film_in_r²SCAN": {"C_Q_MHz": 5.31, "η": 0.15}, "C_Q_MHz": {"r²SCAN": -4.82, "LAK": -5.07, "HSE06": -4.87}, "η": {"r²SCAN": 0.8, "LAK": 0.71, "HSE06": 0.82}}, {"nucleus": "⁷¹Ga of atom 54", "is": "a metal with a share of the trapped electrons", "neighbours": "O at 1.87, 1.89 and 1.89 Å; nearest metal Ga at 2.41 Å", "from_the_defect_Å": 3.21, "in_the_perfect_film": "O at 1.80, 1.82, 1.82 and 1.83 Å; nearest metal Ga at 3.04 Å", "moved_from_there_Å": 0.44, "s_electrons_gained_in_r²SCAN": 0.09, "in_the_perfect_film_in_r²SCAN": {"C_Q_MHz": 13.5, "η": 0.64}, "C_Q_MHz": {"r²SCAN": -22.4, "LAK": -24.0, "HSE06": -23.4}, "η": {"r²SCAN": 0.55, "LAK": 0.52, "HSE06": 0.54}}, {"nucleus": "⁷¹Ga of atom 15", "is": "a metal with a share of the trapped electrons", "neighbours": "O at 1.88, 1.90, 2.06 and 2.08 Å; nearest metal Ga at 2.41 Å", "from_the_defect_Å": 3.46, "in_the_perfect_film": "O at 1.82, 1.85, 1.85, 1.92 and 2.21 Å; nearest metal Ga at 2.82 Å", "moved_from_there_Å": 0.42, "s_electrons_gained_in_r²SCAN": 0.09, "in_the_perfect_film_in_r²SCAN": {"C_Q_MHz": 15.8, "η": 0.92}, "C_Q_MHz": {"r²SCAN": -24.9, "LAK": -26.6, "HSE06": -26.1}, "η": {"r²SCAN": 0.6, "LAK": 0.57, "HSE06": 0.59}}], "other_atoms_within_4_Å": {"columns": "the atom (and its neighbours), its distance from the defect in Å, C_Q in MHz in the perfect film in r²SCAN, the same here in r²SCAN, LAK and HSE06, and η here in r²SCAN", "rows": ["O 117 (Ga3) 1.63 5.06 4.85 4.62 5.01 0.43", "Ga 39 (5 O, was 4 O) 2.38 -14.3 19.1 19.2 19.5 0.47", "Ga 0 (5 O, was 4 O) 2.59 20.1 17.2 17.1 17.5 0.40", "Ga 40 (4 O) 2.64 10.7 -7.9 -8.1 -8.5 0.62", "Ga 59 (5 O) 2.67 -20.1 -24.5 -24.8 -25.5 0.30", "Ga 14 (4 O, was 5 O) 2.78 5.0 7.9 8.1 8.2 0.46", "O 112 (Ga3) 2.83 6.02 6.17 5.82 6.35 0.14", "O 85 (Ga3) 2.84 5.40 5.90 5.50 6.12 0.64", "O 95 (Ga3) 2.85 5.06 5.05 4.84 5.19 0.70", "O 179 (Ga3) 2.99 5.30 5.72 5.43 5.89 0.42", "O 133 (Ga3) 3.08 5.85 4.09 3.79 4.25 0.35", "O 77 (Ga3) 3.08 5.86 4.40 4.21 4.50 0.46", "O 90 (Ga3) 3.23 6.67 6.62 6.29 6.79 0.76", "O 110 (Ga3) 3.23 6.27 5.98 5.64 6.17 0.48", "O 114 (Ga3) 3.34 4.39 4.89 4.61 5.04 0.11", "Ga 17 (4 O) 3.52 -20.3 -17.8 -17.9 -18.6 0.10", "Ga 48 (4 O) 3.56 -5.3 5.0 5.3 5.2 0.78", "O 142 (Ga3) 3.69 5.51 5.45 5.23 5.58 0.15", "O 147 (Ga3) 3.70 7.47 7.57 7.19 7.73 0.09", "Ga 11 (4 O, was 6 O) 3.90 -22.6 28.1 28.1 28.8 0.14", "O 150 (Ga3) 3.97 4.82 4.86 4.65 4.93 0.20", "O 139 (Ga2, was Ga3) 3.97 4.30 -4.59 -4.32 -4.77 0.61", "O 101 (Ga3) 3.97 4.74 4.99 4.68 5.14 0.66"]}, "run_times": ["r²SCAN ground state, with core levels and field gradients, in VASP, 2 runs (180 to 181 atoms): 731 to 1,113 s each on 16 vCPUs (AMD EPYC).", "LAK ground state, with core levels and field gradients, in VASP (181 atoms): 648 s on 16 vCPUs (Intel Xeon).", "HSE06 ground state, with core levels and field gradients, in VASP (181 atoms): 2,923 s on 16 vCPUs (Intel Xeon)."]}